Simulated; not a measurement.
{"formula": "ZrTi2NiPd3As4", "space_group": "Pm", "property": "electric field gradients and quadrupole couplings", "method": {"name": "r²SCAN", "program": "our DFT code", "known_error": "In our tests on 74 crystals, 83 quadrupole couplings of various elements lay typically 10% from the measured ones, and within 25% four times in five, though small ones can be far off."}, "notes": ["The gradients are for atoms at rest. Vzz is the tensor's principal value of largest size. A coupling is the size of eQVzz/h, for the isotope's tabulated quadrupole moment Q (Stone, IAEA, INDC(NDS)-0833, 2021). A site's number counts its element's sites in the structure's order.", "The gradient at Ni is less sure than the known error says. In our repeats of gradients over 0.3 × 10²¹ V/m² that passed our other checks, our DFT code's and VASP's sizes differed by over a quarter at 17 of 48 sites of Ni and 12 of 44 of Ir, against 4% of all others."], "caution": "Some of these results are doubtful; see the notes after them.", "structure": {"cell": {"a": 6.37, "b": 3.838, "c": 7.511, "beta": 90.1}, "sites": [["Zr", "1a", 0, 0, 0], ["Ti", "1b", 0.083, 0.5, 0.3812], ["Ti", "1b", 0.5774, 0.5, 0.5007], ["Ni", "1a", 0.9117, 0, 0.6306], ["Pd", "1a", 0.3974, 0, 0.25], ["Pd", "1b", 0.174, 0.5, 0.7453], ["Pd", "1b", 0.6918, 0.5, 0.1186], ["As", "1a", 0.3046, 0, 0.569], ["As", "1a", 0.8022, 0, 0.334], ["As", "1b", 0.2908, 0.5, 0.0657], ["As", "1b", 0.7693, 0.5, 0.7898]], "relaxed_in": "r²SCAN", "starting_structure": "a calculated one from the Open Quantum Materials Database"}, "values": {"sites": {"Zr": {"Vzz_1e21_V_per_m2": 4.29, "asymmetry": 0.47, "isotope": "91Zr", "quadrupole_coupling_size_MHz": 18.3, "highest_NQR_line_MHz": 5.26}, "Ti1": {"Vzz_1e21_V_per_m2": -1.56, "asymmetry": 0.06, "isotope": "49Ti", "quadrupole_coupling_size_MHz": 9.32, "highest_NQR_line_MHz": 2.0}, "Ti2": {"Vzz_1e21_V_per_m2": -2.22, "asymmetry": 0.17, "isotope": "49Ti", "quadrupole_coupling_size_MHz": 13.2, "highest_NQR_line_MHz": 2.83}, "Ni": {"Vzz_1e21_V_per_m2": 3.03, "asymmetry": 0.16, "isotope": "61Ni", "quadrupole_coupling_size_MHz": 11.9, "highest_NQR_line_MHz": 5.96}, "Pd1": {"Vzz_1e21_V_per_m2": null}, "Pd2": {"Vzz_1e21_V_per_m2": null}, "Pd3": {"Vzz_1e21_V_per_m2": null}, "As1": {"Vzz_1e21_V_per_m2": 8.65, "asymmetry": 0.06, "Vzz_axis": "towards a neighbouring Pd", "isotope": "75As", "quadrupole_coupling_size_MHz": 65.0, "highest_NQR_line_MHz": 32.5}, "As2": {"Vzz_1e21_V_per_m2": 5.2, "asymmetry": 0.85, "Vzz_axis": "at 29° to its shortest bond (to Ni)", "isotope": "75As", "quadrupole_coupling_size_MHz": 39.1, "highest_NQR_line_MHz": 21.8}, "As3": {"Vzz_1e21_V_per_m2": -4.07, "asymmetry": 0.28, "Vzz_axis": "along b", "isotope": "75As", "quadrupole_coupling_size_MHz": 30.6, "highest_NQR_line_MHz": 15.5}, "As4": {"Vzz_1e21_V_per_m2": 12.8, "asymmetry": 0.89, "Vzz_axis": "at 55° to its shortest bond (to Ni)", "isotope": "75As", "quadrupole_coupling_size_MHz": 96.5, "highest_NQR_line_MHz": 54.2}}}, "ground_state": {"method": "r²SCAN", "program": "our DFT code", "energy_above_hull_meV_per_atom": 13, "magnetic_order": "none"}, "notes_on_the_results": {"notes": ["In 10²¹ V/m², Vzz comes out as +1.94 (asymmetry 0.74) at Pd1, −2.25 (asymmetry 0.60) at Pd2 and −3.79 (asymmetry 0.58) at Pd3. That isn't given as a value, since it's what is left of large parts that cancel, on which our codes have disagreed.", "By Löwdin's projections, As1's p orbital along the axis of Vzz holds 1.23 electrons, and the two across it 1.32 each on average; As2's p orbital along the axis of Vzz holds 1.30 electrons, and the two across it 1.33 each on average; As4's p orbital along the axis of Vzz holds 1.18 electrons, and the two across it 1.31 each on average. These counts move charge from anions to cations, so they compare only between sites with like neighbours, and to about 0.03 electron. In our tests an imbalance of under 0.2 electron followed the gradient poorly.", "At Zr, Ti1, Ti2 and Ni, a coarser mesh of k-points may change the gradient by up to a quarter, or by 0.04 × 10²¹ V/m² where it is small.", "Where the asymmetry is near 1, Vzz's sign and axis say little."]}, "run_times": {"this_property": ["Our DFT code, r²SCAN single point with electric field gradients, 2 runs (11 atoms): 23 s (480 k-points) and 45 s (1,008 k-points) on 16 vCPUs (AMD EPYC).", "Our DFT code, r²SCAN single point (11 atoms, 480 k-points): 35 s on 16 vCPUs (AMD EPYC).", "Together these used 27 vCPU-minutes."]}}